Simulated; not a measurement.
{"formula": "Sc2Al", "space_group": "P6_3/mmc", "property": "magnetic ground state among collinear orders", "method": {"name": "r²SCAN", "program": "dft", "known_error": "On metals with no moment on V to Ni or in an f shell in our tests, it told rightly whether a magnet has a net moment or is an antiferromagnet in 4 of 7, gave moments to 7 of 18 that have no magnetic order, and made weak magnets' moments several times too large. Its competing phases and elements may have used any of our builds. Put on one zero, their energies agreed within 0.13 meV per atom in nine of ten, but about one magnetic run in fifty ended in another state."}, "notes": ["The moments are spins alone, and a site's is that within a sphere whose radius is about 0.4 of its atom's shortest bond.", "A label such as Sc1 counts that element's sites, in the structure's order.", "The polarisation is averaged over about 0.1 eV."], "caution": "Some of these results are doubtful; see the notes after them.", "structure": {"cell": {"a": 4.891, "c": 6.163}, "sites": [["Sc", "2a", 0, 0, 0], ["Sc", "2c", "1/3", "2/3", 0.25], ["Al", "2d", "1/3", "2/3", 0.75]], "relaxed_in": "r²SCAN", "starting_structure": "a calculated one from the Open Quantum Materials Database"}, "values": {"magnetic_order": "ferromagnetic", "kind_of_order_is_decided_in_this_method": false, "net_moment_μB_per_formula_unit": 0.79, "magnetisation_T": 0.14, "site_moments_μB": {"Sc1": 0.32, "Sc2": 0.19, "Al": -0.04}, "spin_polarisation_at_fermi_level_percent": 54, "list_of_orders": [{"order": "parallel spins", "energy_meV_per_magnetic_atom": 0}, {"order": "spins opposed in half of the Sc1–Sc1 pairs at 3.08 Å and none at 4.89 Å (0.3 μB on only half of the Sc)", "energy_meV_per_magnetic_atom": 3.7}, {"order": "spins opposed in none of the Sc1–Sc1 pairs at 3.08 Å and 1/3 at 4.89 Å (0.2 μB on only half of the Sc)", "energy_meV_per_magnetic_atom": 4.5}, {"order": "no moments", "energy_meV_per_magnetic_atom": 7.4}]}, "ground_state": {"method": "r²SCAN", "program": "dft", "energy_above_hull_meV_per_atom": 0}, "notes_on_the_results": {"notes": ["By their coarse meshes of k-points, the list's energies can be several meV off.", "The crystal's relaxation began in space group Pnma with 12 atoms in the primitive cell, and ended within 0.03 Å of the higher symmetry of space group P6_3/mmc.", "The magnetic order is undecided, since the lowest states are too close to rank with confidence. One of them has opposed spins and no net moment, and the values are for another. DFT often gives a metal weak moments that the real one lacks, so this one's may not be real.", "This is the lowest state found from 17 collinear starts. The list's distances and energies, per Sc, are from rougher runs with fewer k-points, on the structure relaxed from parallel spins. With the two compared states relaxed and with the full k-points, the best other state lies 2.2 meV per Sc higher. The list leaves out further states, from +7.6 up."]}}